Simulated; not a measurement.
{"formula": "TiPtCuZn", "space_group": "F-43m", "property": "optical response and colour of a metal", "method": {"name": "r²SCAN", "program": "dft", "known_error": "In our tests on 21 metals, its reflectance near 633 nm missed the measured one by 4 percentage points in the median, but by 19 to 28 in copper, TiN and AuAl₂, and in an earlier test by 38 in VN."}, "notes": ["The spectrum is that of independent particles, without local fields or spin–orbit coupling. The free electrons' damping isn't calculated, but taken as 0.1 eV. The transitions between bands are smeared by 0.1 eV, and their lifetimes, which would smooth peaks and dips, are left out.", "A reflectance is a flat surface's at normal incidence, and the colour is that of its mirror reflection in daylight. They and ε are means over polarisations. The film is free-standing and has that mean ε, and the sunlight is AM1.5G. The sphere is far smaller than the wavelength, and a value for a range is a mean over photon energy. The dip is the lowest clear local minimum from 390 to 750 nm, and its place is only rough.", "r²SCAN puts the filled d bands of Cu too high, so any transitions from them begin too low, in a true metal by some tenths of an eV.", "The lowest plasmon is taken as the first energy at which ε₁ rises through zero with an ε₂ under 2, or under 5 if that zero is sharp. The strongest peak of energy loss can lie far higher. Over 8 eV ε₁ often grazes zero, so the plasmon can be many eV wide, and another zero could have counted. Its energy hasn't been tested against measurement."], "structure": {"cell": {"a": 6.09}, "sites": [["Ti", "4a", 0, 0, 0], ["Pt", "4c", 0.25, 0.25, 0.25], ["Cu", "4d", 0.75, 0.75, 0.75], ["Zn", "4b", 0.5, 0.5, 0.5]], "relaxed_in": "r²SCAN", "starting_structure": "a calculated one from the Open Quantum Materials Database"}, "values": {"unscreened_plasma_energy_of_free_electrons_eV": 4.08, "lowest_plasmon_eV": 14.21, "interband_onset_eV": null, "reflectance_percent": {"450 nm": 41, "550 nm": 52, "633 nm": 54, "650 nm": 56}, "permittivity_at_633_nm": {"ε1": -0.75, "ε2": 19}, "dip_in_reflectance": {"wavelength_nm": 410, "reflectance_percent": 35}, "interband_ε2": {"0.5 eV": 30, "0.75 eV": 9.6, "1 eV": 24, "1.25 eV": 37, "1.5 eV": 24, "2 eV": 18, "3 eV": 9.6, "5 eV": 8.9}, "plasmonic_quality_−ε1/ε2_at_633_nm": 0.04, "colour_CIELAB": {"L*": 77, "a*": -5, "b*": 10, "C*": 12}, "sunlight_absorbed_by_an_opaque_piece_percent": 46, "daylight_through_a_10_nm_film_percent": 24, "absorption_of_a_small_sphere_in_water_um2_per_um3": {"400 to 700 nm": 16, "700 to 1350 nm": 4.5}, "mean_interband_ε2_from_800_to_2500_nm": 23}, "ground_state": {"method": "r²SCAN", "program": "dft", "energy_above_hull_meV_per_atom": 38, "magnetic_order": "none"}, "notes_on_the_results": {"notes": ["The mean ε₁ first rises through zero at 0.76 eV, but with an ε₂ of 14 that is too damped to count as a plasmon. The lowest zero that is sharp, or has little loss, is the plasmon at 14.21 eV.", "Up to 8 eV, the mean ε₂ of the transitions between bands has local peaks of 39 at 1.2 eV, 17 at 3.4 eV, 18 at 4.3 eV and 11 at 6.1 eV. It is already over 1 at 0.3 eV, the lowest energy that is looked at, so no onset is given. A clear window, in which it stays under 1 just above the plasmon, is looked for only where the plasmon lies under 5 eV.", "Between 0.5 and 5 eV, a small sphere of it in water absorbs with its most prominent peak at 2.62 eV, where its cross-section for each volume is 22 μm² per μm³ and ε is 0.02 + 11i. By 5 eV that cross-section has risen further, to 60. The sphere's plasmon needs ε₁ near −3.5 and a small ε₂."]}, "run_times": {"this_property": ["r²SCAN single point with independent-particle optics (4 atoms, 1,024 k-points, 60 bands, k·p interpolation between the k-points): 21 s on 4 vCPUs (AMD EPYC)."]}}